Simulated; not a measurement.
{"formula": "Ti2Pd4Cu3", "space_group": "C2/m", "property": "plasma frequency and Fermi velocity", "method": {"name": "r²SCAN", "program": "The DFT code and BoltzTraP2 26.3.1", "known_error": "In our tests on 28 metals, its plasma frequencies missed the measured ones by 13% in the median and were mostly too high, most of all in the magnets Fe and FeSn, at 1.7 and 2.6 times the measured."}, "notes": ["BoltzTraP2 interpolated the bands from 3588 irreducible k-points. The sums over the Fermi surface are at 300 K, without spin–orbit coupling. The plasma frequency is Drude's, unscreened. All electrons are taken to have one mean free path λ, which isn't calculated. Correlations that make electrons heavier are left out."], "structure": {"cell": {"a": 8.389, "b": 3.831, "c": 8.06, "beta": 106}, "sites": [["Ti", "4i", 0.3278, 0, 0.773], ["Pd", "4i", 0.0116, 0, 0.3341], ["Pd", "4i", 0.336, 0, 0.1112], ["Cu", "2a", 0, 0, 0], ["Cu", "4i", 0.3373, 0, 0.4495]], "relaxed_in": "r²SCAN", "starting_structure": "a calculated one from the Alexandria database"}, "values": {"plasma_frequency_eV": 3.34, "rms_fermi_velocity_1e5_m_per_s": 3.23, "resistivity_times_mean_free_path_1e-16_ohm_m2": 15.2, "lowest_plasma_frequency_eV": 2.8, "highest_plasma_frequency_eV": 3.64, "resistivity_times_mean_free_path_along_best_axis_1e-16_ohm_m2": 12.6, "resistivity_times_mean_free_path_along_worst_axis_1e-16_ohm_m2": 21.6}, "ground_state": {"method": "r²SCAN", "program": "dft", "energy_above_hull_meV_per_atom": 36, "magnetic_order": "none"}, "notes_on_the_results": {"notes": ["The plasma frequency is 3.64 eV along b, 3.50 at 5° from c and 2.80 at 5° from the normal to the bc plane, with a root mean square of 3.34. On their own k-mesh, these sums have 0.56 states per eV and atom at the Fermi level.", "The resistivity times λ is 12.6 × 10⁻¹⁶ Ω m² along b, 14.1 along c and 21.6 normal to the bc plane, with a harmonic mean of 15.2."]}, "run_times": {"this_property": ["r²SCAN single point with band energies, 11 runs (9 atoms, 384 k-points): from 12 s (bands at 164 k-points) to 25 s (bands at 897 k-points) on 16 vCPUs (AMD EPYC), summing to 3.3 min.", "BoltzTraP2, band interpolation and Boltzmann transport, 3 runs (9 atoms, 4 bands): from 3 s (164 irreducible k-points) to 8 s (1,214 irreducible k-points) on 4 vCPUs (AMD EPYC), summing to 15 s.", "BoltzTraP2, band interpolation and Boltzmann transport (9 atoms, 4 bands, 3,588 irreducible k-points): 29 s on 32 vCPUs (Intel Xeon).", "Together these used 70 vCPU-minutes."]}}